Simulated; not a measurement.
{"formula": "Rb2LiVO4", "space_group": "Cmc2_1", "property": "piezoelectric response", "method": {"name": "r²SCAN, from the Berry phases and stresses of strained cells, the Born charges and the vibrations at Γ, at 0 K", "program": "dft", "known_error": "In our tests of r²SCAN on three crystals like wurtzite, d₃₃ was 2 to 20% from the measured one, and a soft crystal's coefficients, or those whose electrons' and atoms' parts largely cancel, can be much further off."}, "notes": ["The coefficients are the independent ones of one domain, in Voigt's notation, with x along a and y in the plane of a and b. e is for a held strain, and d for a free crystal. Both change sign in the inverted crystal.", "The remaining notes are on the crystal's structure and ground state.", "In a chromate or an alkali metal's vanadate, the gap in r²SCAN can be too wide, as four were by 15 to 23% in our tests."], "caution": "Some of these results are doubtful; see the notes after them.", "values": {"largest_longitudinal_e_C_per_m2": 0.12, "largest_longitudinal_d_pC_per_N": null, "largest_shear_d_pC_per_N": null, "size_of_hydrostatic_d_pC_per_N": 0.7, "largest_longitudinal_g_mV_m_per_N": null, "largest_thickness_coupling_k2_percent": 0.3, "largest_shear_thickness_coupling_k2_percent": 0.2, "largest_clamped_film_e31f_C_per_m2": 0.06, "largest_harvesting_figure_GPa": 0.05, "e_C_per_m2": {"e15": -0.02, "e24": 0.0, "e31": 0.0, "e32": -0.01, "e33": 0.12}, "d_pC_per_N": null, "elastic_constants_GPa": {"C11": 84.6, "C12": 20.6, "C13": 17.8, "C22": 53.5, "C23": 27.7, "C33": 75.4, "C44": 9.6, "C55": 1.7, "C66": 6.4}}, "structure": {"cell": {"a": 5.859, "b": 11.684, "c": 7.878}, "sites": [["Rb", "4a", 0, 0.062, 0], ["Rb", "4a", 0, 0.3952, 0.1402], ["Li", "4a", 0, 0.2012, 0.4188], ["V", "4a", 0, 0.3091, 0.7008], ["O", "4a", 0, 0.1638, 0.6674], ["O", "4a", 0, 0.3656, 0.5002], ["O", "8b", 0.2385, 0.3535, 0.8074]], "relaxed_in": "r²SCAN", "starting_structure": "a measured one from the Crystallography Open Database"}, "ground_state": {"method": "r²SCAN", "program": "dft", "energy_above_hull_meV_per_atom": 0, "magnetic_order": "none"}, "notes_on_the_results": {"notes": ["Strain coefficients, for a free crystal, as calculated but too unsure to count: d₁₅ = −8.9, d₂₄ = −0.1, d₃₁ = −0.2, d₃₂ = −1.2 and d₃₃ = 2.0 pC/N.", "The longitudinal e is largest in size along c, at +0.12 C/m². Of that, +0.20 comes from the electrons with the atoms held, and −0.08 from the atoms' shifts, to which the vibration at 821 cm⁻¹ (66% O and 33% V, by kinetic energy) gives −0.33.", "A plate's most nearly longitudinal thickness vibration has a coupling k² of up to 0.3%, with the plate's normal along c. Along it, the static permittivity with the cell held is 7.1, and the stiffness against stretching is 75 GPa. A shear thickness vibration's k² is up to 0.2%, with the normal along a. Its motion is along (x, y, z) = (0.00, 0.00, 1.00), with an e of 0.02 C/m² in size and a stiffness at zero field of 1.7 GPa. The static permittivity along that normal is 7.6.", "In a film that its substrate holds in the plane, the transverse coefficient e₃₁,f, which is the charge on its faces for a stretch in the plane, is up to 0.06 C/m² in size, with the film's normal along (x, y, z) = (0.99, 0.00, 0.16). With that normal, e₃₁,f is +0.06 C/m² for a stretch along (x, y, z) = (−0.16, 0.00, 0.99), against +0.01 for one across that. Of the +0.06, +0.91 comes from the electrons with the atoms held, and −0.85 from the atoms' shifts, to which the vibration at 823 cm⁻¹ (66% O and 34% V, by kinetic energy) gives −0.93. The harvesting figure e₃₁,f²/ε is up to 0.05 GPa, with the normal along (x, y, z) = (0.99, 0.00, 0.16), where the film's relative permittivity is 7.6.", "The strain coefficients d are too unsure to count one by one, since together they would change by more than a quarter with C₁₁, C₂₂, … C₆₆ each 1 GPa stiffer and the vibrations stiffer by their likely error. Most of that change comes from the elastic constants. So stiffened, the largest longitudinal d would be 1.9 pC/N, a plate's largest voltage coefficient g would be 31.0 mV m/N and the largest shear coefficient would be 3.6 pC/N. The hydrostatic coefficient, which is the polarisation that an equal pressure on all sides gives, is less sensitive, and is 0.7 pC/N in size. For a field along the polar axis, in whichever sense gives the larger result, the least of the three principal strain coefficients is −1.2 pC/N.", "Those oversensitive figures came out as follows: the largest longitudinal d 3.2 pC/N, a plate's largest g 47.8 mV m/N and the largest shear coefficient 8.9 pC/N."]}, "run_times": {"this_property": ["r²SCAN DFPT Γ-point phonons, permittivity and Born charges with their ground state (16 atoms, 45 k-points, further k-points of its own for the field's response): 37 s on 16 vCPUs (AMD EPYC).", "r²SCAN single point with Berry-phase polarisation, 7 runs (16 atoms, 100 k-points): 20 to 40 s each on 4 vCPUs (AMD EPYC), summing to 4.1 min.", "Together these used 26 vCPU-minutes."]}}